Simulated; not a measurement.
{"formula": "V6MoCr", "space_group": "Cmmm", "property": "magnetocrystalline anisotropy and orbital moments", "method": {"name": "r²SCAN with spin–orbit coupling, in the projected form, by second variation, summed by tetrahedra", "program": "dft", "known_error": "On 20 ferromagnetic metals in our tests, given their measured structures and orders, it had the measured easy direction for 16 and the anisotropy constant within a factor of two for 10, but another order can reverse its sign. r²SCAN has no unique form for spins that can tilt. On 60 random magnets with small cells, in the DFT code but with smearing, older PAW data and coarser k-meshes, the spin–orbit part in its multicollinear form, which we trust less, differed from the projected form's by a median of 21%, and had the other sign for 6. In the projected form, second variation came within 10% of self-consistent runs for 56 of the 58 of those that had both."}, "notes": ["The anisotropy is for 0 K, and includes the dipolar energy. We haven't tested the orbital moments against measurements.", "The remaining notes are on the crystal's structure and ground state.", "r²SCAN puts the magnetic metals Cr, Fe and Co too low in energy beside many of their compounds, so one that has been made can seem unstable, most of all where that element is among its competing phases.", "r²SCAN can give a metal moments that are too large, or that the real one lacks, and can choose the wrong order."], "structure": {"cell": {"a": 6.008, "b": 8.62, "c": 4.137}, "sites": [["V", "4e", 0.25, 0.25, 0], ["V", "4h", 0.2523, 0, 0.5], ["V", "4j", 0, 0.2554, 0.5], ["Mo", "2a", 0, 0, 0], ["Cr", "2b", 0.5, 0, 0]], "relaxed_in": "r²SCAN", "starting_structure": "a calculated one from the Alexandria database"}, "values": {"anisotropy_constant_MJ_per_m3": 0.1, "anisotropy_energy_meV_per_magnetic_atom": 0.023, "easy_axis": "a", "hard_axis": "c", "direction_is_clear_of_the_k_point_error": true, "orbital_moments_μB": {"spins along a": {"V2": -0.012, "Mo": -0.002, "Cr": -0.015}, "spins along b": {"V2": -0.013, "Mo": -0.002, "Cr": -0.011}}}, "ground_state": {"method": "r²SCAN", "program": "dft", "energy_above_hull_meV_per_atom": 35, "magnetic_order": "antiferromagnetic"}, "notes_on_the_results": {"notes": ["In the calculated order, spins are opposed in all of the Cr–V2 pairs at 2.55 Å and in none of the V2–V2 pairs at 2.98 Å. An element's sites are numbered as they come in the structure. The real crystal's pattern can be another.", "Spin–orbit coupling is added to the collinear state by second variation. In r²SCAN the spin moments within atomic spheres are V2 ±0.64, V3 ±0.13, Mo ±0.20, Cr ±1.63 μB. The magnetic atoms are taken to be those of V2 and Cr.", "The easiest direction is a. Spins along b cost 0.0231 meV per magnetic atom more, and along c, the hardest, 0.0321. The barrier between the first two is K = 0.104 MJ/m³, to within about 0.010 from the k-points and how they are summed.", "In meV per magnetic atom, the energy along b less that along a is made of +0.0239 from spin–orbit coupling in second variation with smearing, +0.0011 from removing the smearing and −0.0018 from the dipolar fields between the atoms (without a sample's shape). Half the change in each element's spin–orbit energy is V +0.0054, Mo +0.0169, Cr +0.0011. That splits what two elements cause together equally between them, and would add up to the first part if second order were exact.", "Orbital moments are means over a site's atoms, projected on orthogonalised (Löwdin) atomic orbitals, in second variation, and positive where parallel to the atom's spin.", "The dipolar part is summed over the spin density of the run without spin–orbit coupling. It leaves out each atom's field on itself, taking an atom to be all the points that lie nearest to it. With touching spheres as the atoms, it would be −0.0019 meV per magnetic atom, in place of −0.0018.", "In its projected form, r²SCAN sees the spin density only along the direction that is being tested, so a tilt of the spins away from that direction has no exchange field.", "The finest k-mesh has 2,000 points. The directions' energies are summed on it by tetrahedra, which have no smearing but converge more slowly with the k-mesh. The density, the spin and orbital moments and the elements' shares have a Gaussian smearing of 0.1 eV. The PAW data and the cutoff, of 528 eV, are the defaults of the DFT code."]}, "run_times": {"this_property": ["r²SCAN single point (16 atoms, 250 k-points, spin-polarised): 36 s on 8 vCPUs (Intel Xeon).", "NumPy and SciPy, dipolar sum over the spin density: 5 s on 8 vCPUs (Intel Xeon).", "r²SCAN single point with force-theorem magnetic anisotropy, continued from the converged state (16 atoms, 250 k-points, 2,000-point k-mesh for the non-self-consistent bands, spin-polarised): 5.1 min on 8 vCPUs (Intel Xeon).", "Together these used 46 vCPU-minutes."]}}